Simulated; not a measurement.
{"material": "amorphous N₃₈Si₃₂H₃₀ at 2.261 g/cm³", "nominal_atomic_percent": {"H": 30.0, "N": 38.0, "Si": 32.0}, "how_its_cells_were_made": "Learned potentials (NEPs) cooled 6 melts of about 126 atoms (starting temperature 4000 K) at 8.7 to 8.8 K/ps, at the stated density. Of several coolings of each, the amorphous one of lowest energy was annealed by the learned potential PET-MAD. The amorphous ones were 6 from the NEP fitted to PBEsol. VASP, in r²SCAN+rVV10 without spin, then relaxed each glass's atoms at 0 K. Springs hindered gas molecules from forming while it was hot. The density is an input. So fast a quench leaves far more dangling bonds than a real film has, and the composition may really crystallise or unmix.", "cell": "Number 6 of 6. One cell's values scatter about the glass's.", "atoms_in_the_cell": {"H": 38, "N": 48, "Si": 41}, "structure": {"method": "A learned potential's quench, last relaxed in r²SCAN+rVV10 by our DFT code.", "cubic_cell_side_angstrom": 11.1, "positions_angstrom": {"H": [[4.32, 7.01, 9.04], [0.73, 1.28, 3.23], [1.82, 4.83, 8.28], [2.15, 8.93, 9.15], [1.22, 8.33, 3.63], [10.04, 5.9, 7.68], [10.84, 9.43, 2.64], [9.33, 10.86, 2.05], [1.61, 6.07, 3.71], [9.08, 10.3, 9.09], [2.84, 0.68, 10.49], [8.23, 4.06, 10.45], [2.4, 10.67, 8.18], [6.41, 8.56, 6.72], [9.98, 3.48, 7.39], [10.43, 8.02, 4.4], [3.02, 6.12, 5.37], [10.78, 3.6, 5.63], [9.62, 9.28, 6.06], [1.98, 6.77, 9.98], [3.88, 8.13, 7.45], [10.19, 8.79, 0.49], [6.27, 10.39, 9.44], [9.09, 8.08, 4.04], [6.4, 4.4, 3.04], [4.96, 5.12, 5.93], [5.26, 10.81, 5.83], [0.27, 5.6, 9.95], [7.55, 11.08, 6.47], [1.73, 7.04, 7.64], [7.99, 9.23, 4.34], [8.73, 8.01, 7.54], [9.35, 11.04, 4.45], [8.72, 5.76, 5.27], [2.65, 1.38, 0.84], [8.45, 8.92, 10.43], [10.6, 8.87, 9.41], [8.75, 5.32, 2.85]], "N": [[6.1, 7.92, 10.73], [6.37, 3.39, 2.98], [6.04, 6.9, 3.42], [8.04, 8.27, 3.99], [3.95, 3.39, 8.82], [10.45, 1.06, 6.56], [5.91, 1.87, 7.15], [3.73, 2.17, 2.84], [2.61, 10.52, 2.77], [3.18, 9.19, 5.23], [1.71, 2.28, 7.55], [5.51, 4.48, 6.5], [2.16, 3.51, 4.92], [7.55, 4.04, 8.02], [10.81, 1.87, 1.04], [0.04, 4.11, 3.13], [6.81, 0.9, 4.14], [1.63, 8.7, 0.97], [1.71, 5.03, 1.16], [5.91, 5.15, 10.02], [10.82, 6.8, 2.05], [0.64, 10.13, 5.1], [1.26, 3.23, 10.22], [5.96, 1.17, 1.45], [6.07, 10.68, 10.39], [8.86, 2.33, 2.55], [3.48, 7.76, 2.75], [6.39, 9.54, 1.96], [0.25, 1.59, 4.06], [8.47, 1.57, 8.24], [3.93, 6.55, 5.2], [6.27, 2.38, 9.95], [2.96, 0.79, 5.23], [2.2, 0.69, 0.19], [10.06, 4.56, 0.79], [1.67, 10.69, 7.48], [8.32, 6.5, 9.56], [3.9, 6.41, 0.44], [5.94, 8.13, 5.94], [10.82, 7.91, 9.17], [8.1, 7.15, 1.28], [3.91, 9.35, 0.46], [8.46, 0.96, 10.97], [7.76, 5.84, 5.6], [8.11, 2.98, 5.51], [4.41, 3.58, 0.63], [3.86, 4.96, 2.93], [10.99, 0.93, 9.39]], "Si": [[5.06, 6.61, 10.26], [4.34, 6.49, 3.52], [0.53, 3.22, 4.5], [9.52, 7.09, 8.39], [1.42, 7.66, 8.95], [7.2, 4.36, 6.35], [7.56, 4.95, 9.49], [3.2, 7.85, 1.06], [2.53, 10.18, 1.1], [6.9, 7.16, 4.92], [7.06, 7.98, 2.46], [5.06, 3.62, 10.13], [7.61, 2.44, 3.81], [5.15, 2.65, 1.95], [3.45, 4.92, 1.25], [2.15, 10.47, 5.84], [5.61, 9.42, 0.34], [2.55, 8.94, 3.63], [9.25, 0.63, 9.43], [10.19, 3.28, 1.97], [4.2, 8.05, 6.02], [2.78, 2.35, 6.08], [0.54, 4.65, 11.02], [9.27, 2.32, 6.83], [2.19, 3.47, 8.72], [10.66, 0.33, 4.99], [6.7, 1.05, 10.98], [10.95, 8.59, 5.75], [4.64, 3.1, 7.1], [0.02, 8.44, 1.58], [7.81, 7.64, 10.73], [5.9, 0.04, 2.85], [0.64, 1.72, 10.73], [3.74, 3.54, 4.09], [3.64, 0.61, 3.6], [0.84, 5.55, 2.58], [9.27, 1.08, 1.39], [6.37, 0.68, 5.9], [0.62, 0.97, 7.75], [9.36, 5.97, 1.67], [7.02, 2.4, 8.39]]}}, "density": {"method": "It's an input.", "g_per_cm3": 2.26}, "pressure": {"method": "The static pressure at that density, in r²SCAN+rVV10 by our DFT code.", "known_error": "It was within 1.5 GPa of VASP's in 19 films. It depends on the quench, and isn't a prediction of a deposited film's stress.", "gpa": -2.1}, "thermal_conductivity": {"method": "Calculated by the harmonic theory of Allen and Feldman, in r²SCAN+rVV10 without spin, by our plane-wave PAW DFT code. That relaxed the cell's atoms again at its volume, to 0.003 eV/Å, and found its force constants by perturbation theory, at 500 eV and the k-point (¼, ¼, ¼). They were interpolated to 4×4×4 wavevectors, with the long-ranged forces of the Born charges. A mode's diffusivity sums its couplings to the others by the heat flux, and we gave that sum's delta function a Gaussian's standard deviation of 1.7 meV, which is four spacings of the lower half of the modes. The modes have Bose–Einstein statistics, and the structure is frozen at every temperature. Anharmonicity, the long free paths of sound waves, any electrons' heat and a film's interfaces are left out.", "known_error": "It failed its check, and can read far too low. For 17 films of silicon nitride, silicon and carbon at room temperature, it gave a median 0.7 of the measured value, and 0.4 to 1.0 for eight in ten. It told them apart no better than one constant does. Hydrogenated silicon came out at a third of the measured value, and a bulk diamond-like carbon at under a tenth. Three carbon films read 0.8 to 1.5 at room temperature, and 0.4 to 0.9 at 100 K.", "at_300_k_w_per_m_k": 0.878, "along_x_y_and_z_at_300_k_w_per_m_k": [0.918, 0.825, 0.891], "by_temperature_w_per_m_k": {"100 K": 0.357, "150 K": 0.544, "200 K": 0.686, "250 K": 0.795, "300 K": 0.878, "400 K": 0.993, "500 K": 1.06, "600 K": 1.11}}, "dielectric_response": {"method": "Perturbation theory in r²SCAN+rVV10 by our DFT code, on a shifted 2×2×2 mesh, with the ions' part from the harmonic modes at Γ. One soft mode can dominate that part in a cell.", "known_error": "These weren't checked against measurements, and defect levels in a quenched cell's gap can inflate them. In 16 cells the electronic constant was a median 7% above that of a method in VASP, and the static one 11%.", "electronic_dielectric_constant": 3.75, "static_dielectric_constant": 6.77, "mean_born_charges_e": {"H": -0.16, "N": -2.3, "Si": 2.84}}, "run_times": ["r²SCAN+rVV10 relaxation, perturbation theory with a field and Allen–Feldman sums in our DFT code (127 atoms): 808 s on 16 vCPUs (AMD EPYC)."]}